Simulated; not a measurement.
{"formula": "K2CoBr4", "space_group": "P2_1/m", "property": "altermagnetism and spin splitting", "method": {"name": "r²SCAN+U+rVV10 (U = 2.3 eV on Co)", "program": "dft", "known_error": "Its classing of a given order agreed with a second analysis for all 137 antiferromagnets in our tests, so it is as sure as the calculated order and structure."}, "notes": ["These values belong to the calculated collinear order, which may well not be the real one, and another order would have others.", "In the calculated order, spins are opposed in half of the Co–Co pairs at 5.80 Å and in half at 6.40 Å. The real crystal's pattern can be another.", "The remaining notes are on the crystal's structure and ground state.", "In our tests on five chlorides and bromides, the gap in r²SCAN with a U was up to 1.5 eV too narrow.", "r²SCAN+U+rVV10 can choose the wrong magnetic order, or give one to a crystal that really has none."], "values": {"is_altermagnet": false, "largest_spin_moment_within_a_sphere_μB": 2.59}, "structure": {"cell": {"a": 7.205, "b": 7.317, "c": 8.978, "beta": 108.64}, "sites": [["K", "2e", 0.2162, 0.25, 0.0507], ["K", "2e", 0.272, 0.25, 0.5712], ["Co", "2e", 0.7806, 0.25, 0.2033], ["Br", "2e", 0.5819, 0.25, 0.374], ["Br", "2e", 0.6003, 0.25, 0.9255], ["Br", "4f", -0.0044, 0.4955, 0.7363]], "relaxed_in": "r²SCAN+U+rVV10 (U = 2.3 eV on Co)", "starting_structure": "a calculated one from the Alexandria database"}, "ground_state": {"method": "r²SCAN+U+rVV10", "program": "dft", "energy_above_hull_meV_per_atom": 0, "magnetic_order": "antiferromagnetic"}, "notes_on_the_results": {"notes": ["It isn't an altermagnet, since a translation takes one spin's atoms to the other's, which makes the two spins' bands the same at every k-point. None of the orders that were searched is one."]}}